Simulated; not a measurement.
{"reaction": "ZnMe(CF3) → Zn(CF3) + Me", "what": "Loss of Me from methyl(trifluoromethyl)zinc as a radical, in the gas", "ligands": {"Me": "methyl", "CF3": "trifluoromethyl"}, "about": "Each species is calculated as one uncharged molecule in vacuum, in its lowest form found, whatever its form in a real solid, liquid or vapour. Molecules are chosen to fill series, and some have never been made.", "series": ["Loss of X from Zn(CF3)X as a radical, in the gas", "Loss of Me from ZnMeZ as a radical, in the gas"], "method": {"program": "The DFT code, in Gaussian basis sets, with all electrons and scalar relativity (X2C).", "structures": "Shapes, conformers and spins were searched with the learned potential OrbMol-v2. The lowest few of each spin were then relaxed in PBE0-D3(BJ), which also gave the harmonic vibrations. That used x2c-TZVPPall on C and H, and the energies' basis on other atoms.", "energies": "Single points on those structures, each with a search for lower electronic states, in x2c-TZVPPall (quadruple zeta from K on) with added diffuse functions, and with no counterpoise correction. Open shells are unrestricted, and so is a singlet where that lowers it. Each species has the spin that is lowest in ωB97M-V, which is the main method. ωB97M(2) is a double hybrid.", "CCSD(T)": "On restricted Hartree–Fock orbitals, in x2c-TZVPPall, plus MP2's change on going to x2c-QZVPPall with added diffuse functions. Hf to Hg instead have cc-pwCVTZ-PP and cc-pwCVQZ-PP, with core potentials. The valence is correlated, with any shells just under it, and the rest is frozen. It isn't extrapolated to a complete basis.", "thermal_terms": "An ideal gas at 1 bar, of rigid rotors with PBE0-D3(BJ)'s unscaled harmonic vibrations. The entropy of modes under about 100 cm⁻¹ is damped by Grimme's formula. Only one conformer counts, so entropies and free energies of floppy molecules are rough. All the methods share these terms, and the spin–orbit shift.", "charges_and_bond_orders": "Intrinsic charges and spin populations come from the DFT code's own form of intrinsic atomic orbitals, and bond orders are Wiberg–Mayer indices in similar orbitals.", "spin_orbit_coupling": "Only degenerate radicals' first-order lowering is counted, from their PBE0 orbitals, or for a free atom from the DFT code's built-in PBE atom."}, "check_against_measurements": "Bonds like this one missed the check: ωB97M-V puts the first bonds of ZnEt2, CdMe2 and HgMe2 15 to 26% over their measured values, and CCSD(T) is high too. On 36 measured main-group bond enthalpies (nearly all to H, halogens or alkyls, and none of them to Ga or In), ωB97M-V is off by a mean of 10 kJ/mol (3.1%), and passes the marks that were set beforehand.", "check_of_the_search": "Of 139 random reactions that were searched again, with 2.5 times the effort and other random starts, 0 of 263 species and 2 of 32 saddles came out over 4 kJ/mol lower. The largest fall in a barrier was 41 kJ/mol (13%). The reaction enthalpies moved by a mean of 0.1 kJ/mol (0.04%). That leaves out 1 whose repeat hadn't ended.", "products_less_reactants": {"enthalpy_at_298_K_kJ_per_mol": {"ωB97M-V": 313.5, "PBE0-D3(BJ)": 298.7, "r²SCAN-D4": 288.7, "ωB97M(2)": 319.1, "CCSD(T)": 323.5}, "agreement": "The 5 values agree on its sign. They span 35 kJ/mol, or 11% of ωB97M-V's.", "its_parts_kJ_per_mol": {"ωB97M-V electronic energy": 326.2, "spin–orbit shift": 0.0, "PBE0-D3(BJ) zero-point energy": -16.4, "heating to 298 K": 3.7}, "PBE0-D3(BJ)_entropy_at_298_K_J_per_mol_K": 149, "ωB97M-V_Gibbs_energy_at_1_bar_kJ_per_mol": {"298 K": 269, "500 K": 237, "700 K": 205}, "D3(BJ)_dispersion's_part_of_PBE0's_value_kJ_per_mol": 3.8}, "the_broken_bond_in_PBE0-D3(BJ)": {"ligand": "Me", "distances_Å": {"Zn–C": 1.913}, "bond_order": 0.59, "relaxed_force_constant_N_per_m": 240, "ligand's_intrinsic_charge_e": -0.55, "ligand's_Bader_charge_e": -0.35, "electronic_energy_to_part_the_unrelaxed_fragments_kJ_per_mol": 351, "their_relaxation_afterwards_kJ_per_mol": {"the rest": -5, "the ligand": -35}}, "ceilings_on_the_rate": {"method": "A rough ceiling, as no path was searched: the equilibrium constant, times the rate at which the two products would rejoin if every collision of hard spheres 5 Å across did so, and at most kT/h. A barrier to rejoining, a change of spin or the need to line up makes the real rate lower, perhaps by powers of ten. It's the forward rate alone, in the high-pressure limit, so a small molecule at a reactor's pressure can be far slower, and a surface far faster. The rates aren't checked against measurements, and an error of 10 kJ/mol changes one 8-fold at 300 °C. The methods share their entropies, whose error can be tenfold too, and isn't in the spread.", "200 °C": {"log10_of_the_rate_per_s": {"ωB97M-V": -16.6, "PBE0-D3(BJ)": -15.0, "r²SCAN-D4": -13.9, "ωB97M(2)": -17.2, "CCSD(T)": -17.7}, "spread_across_methods_in_powers_of_ten": 3.8, "in_ωB97M-V": {"set_by": "the products' parting", "ΔH_kJ_per_mol": 313, "log10_of_the_prefactor_of_exp(−ΔH/RT)_per_s": 18.0}}, "300 °C": {"log10_of_the_rate_per_s": {"ωB97M-V": -10.6, "PBE0-D3(BJ)": -9.2, "r²SCAN-D4": -8.3, "ωB97M(2)": -11.1, "CCSD(T)": -11.5}, "spread_across_methods_in_powers_of_ten": 3.2, "in_ωB97M-V": {"set_by": "the products' parting", "ΔH_kJ_per_mol": 313, "log10_of_the_prefactor_of_exp(−ΔH/RT)_per_s": 17.9}}, "400 °C": {"log10_of_the_rate_per_s": {"ωB97M-V": -6.3, "PBE0-D3(BJ)": -5.1, "r²SCAN-D4": -4.4, "ωB97M(2)": -6.7, "CCSD(T)": -7.1}, "spread_across_methods_in_powers_of_ten": 2.7, "in_ωB97M-V": {"set_by": "the products' parting", "ΔH_kJ_per_mol": 312, "log10_of_the_prefactor_of_exp(−ΔH/RT)_per_s": 17.9}}}, "species": [{"species": "ZnMe(CF3)", "name": "methyl(trifluoromethyl)zinc", "formula": "C2H3F3Zn", "spin": "singlet", "starts_relaxed": {"by the learned potential": 16, "by DFT, until clearly higher": 1}, "in_PBE0-D3(BJ)": {"bonds_to_the_centre": [{"ligand": "Me", "count": 1, "distances_Å": {"Zn–C": 1.913}, "bond_order": 0.59, "relaxed_force_constant_N_per_m": 240, "ligand's_intrinsic_charge_e": -0.55}, {"ligand": "CF3", "count": 1, "distances_Å": {"Zn–C": 1.982}, "bond_order": 0.46, "relaxed_force_constant_N_per_m": 203, "ligand's_intrinsic_charge_e": -0.62}], "angles_degrees": {"C–Zn–C": [180]}, "centre's_charge_e": {"intrinsic": 1.17, "Bader": 0.87}, "dipole_moment_D": 2.93, "highest_filled_level_eV": -8.06, "orbital_gap_eV": 7.4, "zero_point_energy_kJ_per_mol": 127.9, "entropy_at_298_K_J_per_mol_K": 362, "strongest_harmonic_infrared_bands_[cm⁻¹,km/mol]": [[278, 14], [592, 34], [697, 68], [1073, 463], [1183, 217]], "atoms_Å": "Zn 0.000 0.000 0.000; C 0.370 0.416 -1.830; H -0.535 0.752 -2.340; H 0.753 -0.460 -2.357; H 1.116 1.210 -1.903; F 0.578 0.011 2.743; C -0.383 -0.431 1.896; F -1.543 0.113 2.340; F -0.491 -1.762 2.123"}}, {"species": "Zn(CF3)", "name": "(trifluoromethyl)zinc", "formula": "CF3Zn", "spin": "doublet", "⟨S²⟩_in_ωB97M-V": 0.757, "starts_relaxed": {"by the learned potential": 16, "by DFT, until clearly higher": 3}, "in_PBE0-D3(BJ)": {"bonds_to_the_centre": [{"ligand": "CF3", "count": 1, "distances_Å": {"Zn–C": 2.087}, "bond_order": 0.51, "relaxed_force_constant_N_per_m": 108, "ligand's_intrinsic_charge_e": -0.58}], "centre's_charge_e": {"intrinsic": 0.58, "Bader": 0.42}, "centre's_intrinsic_spin_population": 0.57, "dipole_moment_D": 2.37, "highest_filled_level_eV": -6.16, "orbital_gap_eV": 3.06, "zero_point_energy_kJ_per_mol": 33.3, "entropy_at_298_K_J_per_mol_K": 316, "strongest_harmonic_infrared_bands_[cm⁻¹,km/mol]": [[232, 8], [509, 1], [707, 20], [1072, 419], [1109, 515]], "atoms_Å": "Zn 0.000 0.000 0.000; F -0.823 0.370 -2.731; C -0.323 1.120 -1.732; F -1.194 2.126 -1.527; F 0.812 1.676 -2.193"}}, {"species": "Me", "name": "methyl radical", "formula": "CH3", "smiles": "[CH3]", "spin": "doublet", "⟨S²⟩_in_ωB97M-V": 0.753}], "run_times": ["search over shapes, conformers and spins, with the learned potential OrbMol-v2, 3 runs (4 to 9 atoms): 14 to 23 s each on 4 vCPUs (AMD EPYC, Intel Xeon).", "PBE0-D3(BJ) relaxations and vibrations, in the DFT code, 3 runs (4 to 9 atoms): 14 to 193 s each on 4 vCPUs (AMD EPYC, Intel Xeon).", "single points in four functionals, with PBE0's charges and bond orders, in the DFT code, 3 runs (4 to 9 atoms): 15 to 105 s each on 4 vCPUs (AMD EPYC).", "CCSD(T) in a triple-zeta basis, and MP2 in a quadruple-zeta one, in the DFT code (9 atoms): 75 s on 16 vCPUs (AMD EPYC).", "CCSD(T) in a triple-zeta basis, and MP2 in a quadruple-zeta one, in the DFT code (5 atoms): 159 s on 8 vCPUs (AMD EPYC).", "CCSD(T) in a triple-zeta basis, and MP2 in a quadruple-zeta one, in the DFT code (4 atoms): 4 s on 4 vCPUs (AMD EPYC).", "PBE0-D3(BJ) single points of the two unrelaxed fragments, in the DFT code (5 atoms): 7 s on 4 vCPUs (AMD EPYC)."]}